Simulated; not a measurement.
{"formula": "Sr2CuNpS5", "space_group": "Cmc2_1", "property": "band gap", "method": {"name": "HSE06, without phonons or spin–orbit coupling", "program": "dft", "known_error": "We have no test on such magnets, and in our tests on four magnetic dioxides of actinides HSE06 missed the measured gap by 0.3 eV on average."}, "notes": ["Spin–orbit coupling, which is left out, splits a partly filled f shell, and may change this gap markedly.", "Coordinates of k are in the reciprocal axes of the conventional cell.", "The remaining notes are on the crystal's structure and ground state.", "A partly filled 5f shell has several states in r²SCAN, and a calculation can end in one that is up to 0.1 eV per atom above the lowest, with another gap and another ranking of the magnetic orders.", "The ground state's moments on neptunium are the spins alone, without the orbital moments that spin–orbit coupling brings. The real moments on neptunium, and their order, may be quite different, or they may vanish.", "r²SCAN puts the filled 5f levels of neptunium too high and the empty ones too low, so the real gap may be much wider than r²SCAN's.", "r²SCAN can choose the wrong magnetic order, or give one to a crystal that really has none."], "values": {"band_gap_eV": 0.6, "gap_type": "indirect", "valence_top_at": "Γ", "conduction_bottom_at": "zone-boundary point k = (0.5, 0.5, 0.5)", "least_direct_gap_eV": 0.79, "least_direct_gap_at": "zone-boundary point k = (0.5, 0.5, 0)", "band_gap_with_spin_orbit_eV": null}, "structure": {"cell": {"a": 4.006, "b": 17.054, "c": 12.376}, "sites": [["Sr", "4a", 0, 0.1111, 0], ["Sr", "4a", 0, 0.1173, 0.3608], ["Cu", "4a", 0, 0.4351, 0.2643], ["Np", "4a", 0, 0.1992, 0.6702], ["S", "4a", 0, 0.0491, 0.6729], ["S", "4a", 0, 0.2968, 0.0243], ["S", "4a", 0, 0.3035, 0.318], ["S", "4a", 0, 0.3511, 0.6785], ["S", "4a", 0, 0.501, 0.4218]], "relaxed_in": "r²SCAN", "starting_structure": "a calculated one from the Alexandria database"}, "ground_state": {"method": "r²SCAN", "program": "dft", "energy_above_hull_meV_per_atom": 45, "band_gap_eV": 0.32, "band_gap_with_spin_orbit_eV": 0.27, "magnetic_order": "antiferromagnetic"}, "notes_on_the_results": {"notes": ["HSE06 with spin–orbit coupling isn't set up here for magnets. The change that the coupling makes in r²SCAN would leave a gap of 0.55 eV, but what it does to this partly filled shell there needn't hold in HSE06.", "The remaining notes are on the crystal's structure and ground state.", "A run with spin–orbit coupling can settle in several states, so it was started both afresh and from the saved density of a run without the coupling. The start from the density gives the values with the coupling, since it ended 213 meV per Np atom below the fresh start, which had no gap, or one under 0.05 eV. These starts can't rule out a still lower state. Each run that read the density was on the DFT code, and its time includes a repeat of the run that saved it."]}, "run_times": {"this_property": ["HSE06 single point with band energies, 2 runs (18 atoms, 20 k-points, spin-polarised): 23 min (bands at 5 k-points) and 26 min (bands at 6 k-points) on 16 vCPUs (Intel Xeon).", "PBEsol+U single point, 2 runs (18 atoms, 10 k-points, spin-polarised): 51 s to 7.1 min each on 4 vCPUs (Intel Xeon).", "PBEsol+U search for the lowest filling of the orbitals (18 atoms, 10 k-points, spin-polarised, light settings): 6.5 min on 4 vCPUs (Intel Xeon).", "Together these used 14 vCPU-hours."]}}